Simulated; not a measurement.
{"formula": "Zr4N", "space_group": "Pm-3m", "property": "plasma frequency and Fermi velocity", "method": {"name": "r²SCAN", "program": "The DFT code and BoltzTraP2 26.3.1", "known_error": "In our tests on 28 metals, its plasma frequencies missed the measured ones by 13% in the median and were mostly too high, most of all in the magnets Fe and FeSn, at 1.7 and 2.6 times the measured."}, "notes": ["BoltzTraP2 interpolated the bands from 91 irreducible k-points. The sums over the Fermi surface are at 300 K, without spin–orbit coupling. The plasma frequency is Drude's, unscreened. All electrons are taken to have one mean free path λ, which isn't calculated. Correlations that make electrons heavier are left out."], "caution": "The crystal's structure or ground state is in some doubt; see the notes after the results.", "structure": {"cell": {"a": 4.562}, "sites": [["Zr", "1a", 0, 0, 0], ["Zr", "3c", 0, 0.5, 0.5], ["N", "1b", 0.5, 0.5, 0.5]], "relaxed_in": "r²SCAN", "starting_structure": "a calculated one from the Alexandria database"}, "values": {"plasma_frequency_eV": 4.45, "rms_fermi_velocity_1e5_m_per_s": 4.2, "resistivity_times_mean_free_path_1e-16_ohm_m2": 10.8}, "ground_state": {"method": "r²SCAN", "program": "dft", "energy_above_hull_meV_per_atom": 43, "magnetic_order": "none"}, "notes_on_the_results": {"notes": ["On their own k-mesh, these sums have 0.82 states per eV and atom at the Fermi level.", "The remaining notes are on the crystal's structure and ground state.", "The crystal lies 43 meV per atom above another structure of this formula, one from Alexandria in space group Cmce."]}, "run_times": {"this_property": ["r²SCAN single point with band energies, 3 runs (5 atoms, 500 k-points): from 7 s (bands at 91 k-points) to 19 s (bands at 320 k-points) on 4 vCPUs (AMD EPYC), summing to 35 s.", "BoltzTraP2, band interpolation and Boltzmann transport, 2 runs (5 atoms, 4 bands): 4 s (40 irreducible k-points) and 4 s (91 irreducible k-points) on 4 vCPUs (AMD EPYC).", "Together these used 2.9 vCPU-minutes."]}}